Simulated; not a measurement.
{"formula": "Sm2MnTiO6", "space_group": "P2_1/c", "property": "band gap", "method": {"name": "HSE06, without phonons or spin–orbit coupling", "program": "our DFT code", "known_error": "In our tests on 44 magnetic insulators of 3d metals, HSE06 missed the measured gap, mostly an edge of absorption, by 0.7 eV on average, and was usually too wide."}, "notes": ["Whether the gap is direct is judged in the zone of the magnetic cell, which is twice as large as the crystal's primitive cell and folds its bands.", "Real 4f levels can lie within the gap, and absorb light below it.", "Excitations within a partly filled d shell can absorb light far below this gap.", "The remaining notes are on the crystal's structure and ground state.", "Sm is calculated as trivalent, with its 4f electrons held in the core, so their moment and levels are left out. Its PAW file is pslibrary's, regenerated with an added f projector that was set by agreement with VASP.", "Sm's empty 4f level may really lie below the conduction band, and narrow the gap.", "r²SCAN+U can choose the wrong magnetic order, or give one to a crystal that really has none."], "structure": {"cell": {"a": 5.429, "b": 5.737, "c": 9.486, "beta": 124.56}, "sites": [["Sm", "4e", 0.2307, 0.0645, 0.7482], ["Mn", "2a", 0, 0, 0], ["Ti", "2d", 0.5, 0, 0.5], ["O", "4e", 0.1539, 0.1846, 0.447], ["O", "4e", 0.2577, 0.7108, 0.4389], ["O", "4e", 0.3722, 0.0416, 0.2617]], "relaxed_in": "r²SCAN+U (U = 1.7 eV on Mn and 1.4 eV on Ti)", "starting_structure": "a measured one from the Crystallography Open Database"}, "values": {"band_gap_eV": 3.12, "gap_type": "indirect", "least_direct_gap_eV": 3.15, "sizes_of_the_largest_moments_within_atomic_spheres_μB": {"Mn": 4.19}}, "ground_state": {"method": "r²SCAN+U", "program": "our DFT code", "energy_above_hull_meV_per_atom": 0, "band_gap_eV": 2.14, "magnetic_order_without_4f_moments": "antiferromagnetic"}, "run_times": {"this_property": ["Our DFT code, HSE06 single point with band energies (40 atoms, 16 k-points, bands at 5 k-points, spin-polarised): 12 min on 32 vCPUs (AMD EPYC)."]}}